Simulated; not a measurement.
{"material": "In₂Se₃-tet on Mo₀.₂₅W₀.₇₅Te₂", "family": "stacked monolayers of unlike semiconductors", "design": {"first": "Mo0.25W0.75Te2", "second": "In2Se3-tet"}, "what": "The band offsets of one monolayer on another. The barrier for an electron is the second sheet's conduction edge less the first's, and for a hole the first's valence edge less the second's. Where a sheet's two faces are of different elements, the one named last faces the other sheet. A polar sheet's free structure may be given either way up. No sheet's stability was tested. Structures are Cartesian, in Å.", "method": "Each free sheet is relaxed in r²SCAN+rVV10 within its structure type, after a rough relaxation in PBEsol. Its band edges against the vacuum are HSE06's, with r²SCAN's shift by spin–orbit coupling. A slightly strained common cell, relaxed in r²SCAN+rVV10, adds the dipole that joining makes. It stands for a twisted or incommensurate stack, on which the spacing and binding depend. The sheets' mixing of states and screening of each other are left out, as are excitons, and an alloy is one ordered cell. All is in VASP, without spin polarisation.", "check_against_measurements": {"summary": "No barrier for electrons was scored against a measurement in this family. Five between dichalcogenides of Mo, W or Pt were missed by 0.07 eV on average (Baranowski 2017, Li 2021, Catanzaro 2023, Zhao 2024, Zhang 2025). The one that was found for another sheet, from MoS₂ into BN, is converted from two measurements for holes that disagree (Xing 2020, Huberich 2026), and the calculation is 1.3 eV under their mean. The barrier for holes failed its check, mostly through doubtful measurements that it missed by up to 2.8 eV, as from WSe₂ into SnS₂ (Zribi 2019). It was 0.4 to 0.5 eV too small into BN from three dichalcogenides (Ulstrup 2019, Sushko 2020, Magorrian 2022), and 0.4 too large from MoSe₂ into PbI₂ (Xiao 2020). From WS₂ into GaS it is 0.97 eV, against 0.58 for stoichiometric GaS and 0.92 for a sulphur-poor film (Lu 2021). The least change below is a guess from those misses. No binding energy was checked.", "properties": {"barrier for electrons": {"bar": "unchecked", "least_change_taken_as_resolved": "0.6 eV"}}, "failed": {"barrier for holes": "an error in a change of 1.12 eV, against a bar of 0.35 and 1.07 for predicting no change, mostly through three doubtful measurements among nine"}}, "warnings": ["The telluride alloy is in its prismatic form. Grown crystals with over about 8% of W are distorted semimetals instead (Rhodes et al., arXiv:1610.02480)."], "caution": "Some of these results are doubtful; see the notes after them.", "first": {"name": "Mo0.25W0.75Te2", "formula": "MoW3Te8", "structure_type": "trigonal prisms, with the metals ordered in a 2×2 cell", "edges_against_the_facing_vacuum_eV": {"r2SCAN": {"valence": -4.885, "conduction": -3.723}, "HSE06": {"valence": -5.062, "conduction": -3.582}, "HSE06_with_spin_orbit_shift": {"valence": -4.825, "conduction": -3.601}}, "edges_in_this_cell's_zone": ["K", "K"], "gap_eV": 1.223, "least_direct_gap_eV": 1.223, "vacuum_rise_from_far_to_facing_side_eV": -0.0, "before_relaxing": {"symbols": ["Te", "Mo", "Te", "Te", "W", "Te", "Te", "W", "Te", "Te", "W", "Te"], "cell": [[7.1788, 0.0, 0.0], [-3.5894, 6.217023, 0.0], [0.0, 0.0, 17.58497]], "positions": [[0.0, 2.072341, 7.0], [0.0, 0.0, 8.792485], [0.0, 2.072341, 10.58497], [-1.7947, 5.180853, 7.0], [-1.7947, 3.108512, 8.792485], [-1.7947, 5.180853, 10.58497], [3.5894, 2.072341, 7.0], [3.5894, 0.0, 8.792485], [3.5894, 2.072341, 10.58497], [1.7947, 5.180853, 7.0], [1.7947, 3.108512, 8.792485], [1.7947, 5.180853, 10.58497]]}, "relaxed": {"symbols": ["Te", "Mo", "Te", "Te", "W", "Te", "Te", "W", "Te", "Te", "W", "Te"], "cell": [[7.085691, 0.0, 0.0], [-3.542846, 6.136389, 0.0], [0.0, 0.0, 17.596653]], "positions": [[-0.0, 2.044153, 7.0], [-0.0, 0.0, 8.798326], [-0.0, 2.044153, 10.596653], [-1.772557, 5.114312, 7.0], [-1.767593, 3.070406, 8.798326], [-1.772557, 5.114312, 10.596653], [3.542846, 2.045463, 7.002985], [-0.0, 6.131966, 8.798326], [3.542846, 2.045463, 10.593668], [1.772557, 5.114312, 7.0], [1.767593, 3.070406, 8.798326], [1.772557, 5.114312, 10.596653]]}}, "second": {"name": "In2Se3-tet", "formula": "In2Se3", "structure_type": "the polar α form, whose octahedral In is nearer the other sheet for oct, and whose tetrahedral In for tet", "edges_against_the_facing_vacuum_eV": {"r2SCAN": {"valence": -5.31, "conduction": -4.104}, "HSE06": {"valence": -5.556, "conduction": -3.999}, "HSE06_with_spin_orbit_shift": {"valence": -5.501, "conduction": -3.997}}, "edges_in_this_cell's_zone": ["Γ", "Γ"], "gap_eV": 1.504, "least_direct_gap_eV": 1.504, "vacuum_rise_from_far_to_facing_side_eV": -1.433, "before_relaxing": {"symbols": ["Se", "In", "Se", "In", "Se"], "cell": [[4.0348, 0.0, 0.0], [-2.0174, 3.494239, 0.0], [0.0, 0.0, 20.217328]], "positions": [[0.0, 0.0, 7.0], [0.0, 2.329493, 8.199109], [0.0, 2.329493, 10.819109], [2.0174, 1.164746, 12.018218], [0.0, 0.0, 13.217328]]}, "relaxed": {"symbols": ["Se", "In", "Se", "In", "Se"], "cell": [[4.032916, 0.0, 0.0], [-2.016458, 3.492607, 0.0], [0.0, 0.0, 20.744168]], "positions": [[0.0, 0.0, 7.0], [-0.0, 2.328405, 8.237844], [-0.0, 2.328405, 10.748834], [2.016458, 1.164202, 12.42927], [0.0, 0.0, 13.744168]]}}, "alignment": "type II, with electrons in In₂Se₃-tet and holes in Mo₀.₂₅W₀.₇₅Te₂, 0.87 eV apart", "barriers_from_first_into_second_eV": {"electron": -0.352, "hole": 0.634}, "stack": {"principal_strains": [[0.0131, 0.0131], [-0.0126, -0.0126]], "spacing_A": 3.678, "rigid_binding_meV_per_A2": 14.5, "rise_of_second_sheet_by_the_dipole_eV": 0.043, "before_relaxing": {"symbols": ["Te", "Mo", "Te", "Te", "W", "Te", "Te", "W", "Te", "Te", "W", "Te", "Te", "Mo", "Te", "Te", "W", "Te", "Te", "W", "Te", "Te", "W", "Te", "Te", "Mo", "Te", "Te", "W", "Te", "Te", "W", "Te", "Te", "W", "Te", "Te", "Mo", "Te", "Te", "W", "Te", "Te", "W", "Te", "Te", "W", "Te", "Se", "In", "Se", "In", "Se", "Se", "In", "Se", "In", "Se", "Se", "In", "Se", "In", "Se", "Se", "In", "Se", "In", "Se", "Se", "In", "Se", "In", "Se", "Se", "In", "Se", "In", "Se", "Se", "In", "Se", "In", "Se", "Se", "In", "Se", "In", "Se", "Se", "In", "Se", "In", "Se", "Se", "In", "Se", "In", "Se", "Se", "In", "Se", "In", "Se", "Se", "In", "Se", "In", "Se", "Se", "In", "Se", "In", "Se"], "cell": [[14.357322, 0.0, 0.0], [-7.178663, 12.433806, 0.0], [0.0, 0.0, 27.769821]], "positions": [[-0.0, 2.070974, 7.0], [0.0, 0.0, 8.798326], [-0.0, 2.070974, 10.596653], [-1.795815, 5.181416, 7.0], [-1.790785, 3.110692, 8.798326], [-1.795815, 5.181416, 10.596653], [3.589331, 2.072301, 7.002985], [-0.0, 6.212422, 8.798326], [3.589331, 2.072301, 10.593668], [1.795814, 5.181416, 7.0], [1.790785, 3.110692, 8.798326], [1.795814, 5.181416, 10.596653], [-3.589331, 8.287877, 7.0], [-3.589331, 6.216903, 8.798326], [-3.589331, 8.287877, 10.596653], [-5.385146, 11.398319, 7.0], [-5.380117, 9.327595, 8.798326], [-5.385146, 11.398319, 10.596653], [-1e-06, 8.289204, 7.002985], [-3.589332, 12.429325, 8.798326], [-1e-06, 8.289204, 10.593668], [-1.793517, 11.398319, 7.0], [-1.798546, 9.327595, 8.798326], [-1.793517, 11.398319, 10.596653], [7.178661, 2.070974, 7.0], [7.178661, 0.0, 8.798326], [7.178661, 2.070974, 10.596653], [5.382846, 5.181416, 7.0], [5.387875, 3.110692, 8.798326], [5.382846, 5.181416, 10.596653], [10.767992, 2.072301, 7.002985], [7.17866, 6.212422, 8.798326], [10.767992, 2.072301, 10.593668], [8.974475, 5.181416, 7.0], [8.969446, 3.110692, 8.798326], [8.974475, 5.181416, 10.596653], [3.589329, 8.287877, 7.0], [3.58933, 6.216903, 8.798326], [3.589329, 8.287877, 10.596653], [1.793515, 11.398319, 7.0], [1.798544, 9.327595, 8.798326], [1.793515, 11.398319, 10.596653], [7.17866, 8.289204, 7.002985], [3.589329, 12.429325, 8.798326], [7.17866, 8.289204, 10.593668], [5.385144, 11.398319, 7.0], [5.380115, 9.327595, 8.798326], [5.385144, 11.398319, 10.596653], [11.906298, 3.03934, 14.025653], [10.249684, 1.445262, 15.263497], [10.249684, 1.445262, 17.774487], [9.697479, 3.676971, 19.454923], [11.906298, 3.03934, 20.769821], [9.145274, 5.90868, 14.025653], [7.48866, 4.314602, 15.263497], [7.48866, 4.314602, 17.774487], [6.936455, 6.546311, 19.454923], [9.145274, 5.90868, 20.769821], [8.040865, 2.082893, 14.025653], [6.384251, 0.488815, 15.263497], [6.384251, 0.488815, 17.774487], [5.832047, 2.720525, 19.454923], [8.040865, 2.082893, 20.769821], [6.38425, 8.77802, 14.025653], [4.727636, 7.183942, 15.263497], [4.727636, 7.183942, 17.774487], [4.175432, 9.415651, 19.454923], [6.38425, 8.77802, 20.769821], [5.279841, 4.952233, 14.025653], [3.623227, 3.358155, 15.263497], [3.623227, 3.358155, 17.774487], [3.071023, 5.589864, 19.454923], [5.279841, 4.952233, 20.769821], [4.175433, 1.126447, 14.025653], [-4.659844, 11.966175, 15.263497], [-4.659844, 11.966175, 17.774487], [1.966614, 1.764078, 19.454923], [4.175433, 1.126447, 20.769821], [3.623226, 11.647359, 14.025653], [1.966612, 10.053281, 15.263497], [1.966612, 10.053281, 17.774487], [1.414408, 12.284991, 19.454923], [3.623226, 11.647359, 20.769821], [2.518818, 7.821573, 14.025653], [0.862204, 6.227495, 15.263497], [0.862204, 6.227495, 17.774487], [0.309999, 8.459204, 19.454923], [2.518818, 7.821573, 20.769821], [1.414409, 3.995786, 14.025653], [-0.242205, 2.401709, 15.263497], [-0.242205, 2.401709, 17.774487], [-0.79441, 4.633418, 19.454923], [1.414409, 3.995786, 20.769821], [0.31, 0.17, 14.025653], [5.832045, 11.009728, 15.263497], [5.832045, 11.009728, 17.774487], [12.458503, 0.807631, 19.454923], [0.31, 0.17, 20.769821], [-0.242206, 10.690913, 14.025653], [-1.89882, 9.096835, 15.263497], [-1.89882, 9.096835, 17.774487], [-2.451025, 11.328544, 19.454923], [-0.242206, 10.690913, 20.769821], [-1.346615, 6.865126, 14.025653], [11.354093, 5.271048, 15.263497], [11.354093, 5.271048, 17.774487], [-3.555434, 7.502758, 19.454923], [-1.346615, 6.865126, 20.769821], [-4.107639, 9.734466, 14.025653], [8.593069, 8.140388, 15.263497], [8.593069, 8.140388, 17.774487], [8.040864, 10.372097, 19.454923], [-4.107639, 9.734466, 20.769821]]}, "relaxed": {"symbols": ["Te", "Mo", "Te", "Te", "W", "Te", "Te", "W", "Te", "Te", "W", "Te", "Te", "Mo", "Te", "Te", "W", "Te", "Te", "W", "Te", "Te", "W", "Te", "Te", "Mo", "Te", "Te", "W", "Te", "Te", "W", "Te", "Te", "W", "Te", "Te", "Mo", "Te", "Te", "W", "Te", "Te", "W", "Te", "Te", "W", "Te", "Se", "In", "Se", "In", "Se", "Se", "In", "Se", "In", "Se", "Se", "In", "Se", "In", "Se", "Se", "In", "Se", "In", "Se", "Se", "In", "Se", "In", "Se", "Se", "In", "Se", "In", "Se", "Se", "In", "Se", "In", "Se", "Se", "In", "Se", "In", "Se", "Se", "In", "Se", "In", "Se", "Se", "In", "Se", "In", "Se", "Se", "In", "Se", "In", "Se", "Se", "In", "Se", "In", "Se", "Se", "In", "Se", "In", "Se"], "cell": [[14.357322, 0.0, 0.0], [-7.178663, 12.433806, 0.0], [0.0, 0.0, 28.045946]], "positions": [[-0.001734, 2.071046, 7.010994], [0.001379, 0.001279, 8.796332], [-0.001231, 2.075085, 10.579531], [-1.794474, 5.179719, 7.010479], [-1.791526, 3.109309, 8.794664], [-1.796692, 5.176918, 10.576358], [3.58476, 2.071679, 7.009947], [-0.001339, 6.212719, 8.793517], [3.584504, 2.082112, 10.561563], [1.792604, 5.183069, 7.007261], [1.784625, 3.116611, 8.790309], [1.798563, 5.189739, 10.569469], [-3.586515, 8.288106, 7.00974], [-3.587654, 6.213825, 8.790016], [-3.587733, 8.281532, 10.574535], [-5.384823, 11.39945, 7.010429], [-5.372762, 9.329054, 8.790534], [-5.382707, 11.398185, 10.577898], [-0.000278, 8.290199, 7.015466], [-3.590829, 12.429856, 8.79212], [0.002636, 8.290677, 10.573582], [-1.795151, 11.396739, 7.010777], [-1.799521, 9.328131, 8.796169], [-1.799251, 11.400427, 10.576772], [7.177512, 2.067558, 7.003852], [7.176268, -0.002837, 8.791601], [7.168409, 2.072316, 10.560821], [5.381935, 5.182435, 7.0], [5.385282, 3.112148, 8.779948], [5.38547, 5.185069, 10.550399], [10.769945, 2.068544, 7.012898], [7.18196, 6.21011, 8.777927], [10.761742, 2.066936, 10.569096], [8.977611, 5.178884, 7.002981], [8.96655, 3.105425, 8.78362], [8.970694, 5.171185, 10.558566], [3.589618, 8.29191, 7.006807], [3.58889, 6.221459, 8.783157], [3.599558, 8.291839, 10.567839], [1.79426, 11.397432, 7.010728], [1.801534, 9.329777, 8.793902], [1.792555, 11.397935, 10.5775], [7.181987, 8.292168, 7.00838], [3.590054, 12.424083, 8.794843], [7.187637, 8.283304, 10.557458], [5.386301, 11.39992, 7.010445], [5.384366, 9.32977, 8.787552], [5.389943, 11.395713, 10.578043], [11.910038, 3.042356, 14.242435], [10.255288, 1.446002, 15.51557], [10.252054, 1.445878, 18.021155], [9.697473, 3.677786, 19.709488], [11.905949, 3.040139, 21.044569], [9.145573, 5.91877, 14.256186], [7.493965, 4.314254, 15.519996], [7.488421, 4.313797, 18.023981], [6.936538, 6.544315, 19.709455], [9.14452, 5.909738, 21.04509], [8.050002, 2.084624, 14.254403], [6.385784, 0.48583, 15.514547], [6.386527, 0.488698, 18.020919], [5.832024, 2.717063, 19.710331], [8.040915, 2.083218, 21.044742], [6.376785, 8.781903, 14.253617], [4.72412, 7.186183, 15.517342], [4.72637, 7.183668, 18.02264], [4.176588, 9.416053, 19.709321], [6.384232, 8.777371, 21.044667], [5.279247, 4.947713, 14.265906], [3.620072, 3.354491, 15.519643], [3.62342, 3.354283, 18.023799], [3.071953, 5.589566, 19.710298], [5.279912, 4.950766, 21.044448], [4.179772, 1.121739, 14.249768], [-4.663219, 11.964788, 15.513215], [-4.661904, 11.967066, 18.019814], [1.965178, 1.765244, 19.708185], [4.174245, 1.126401, 21.044345], [3.622378, 11.649068, 14.240893], [1.965747, 10.055413, 15.51265], [1.967988, 10.052908, 18.019217], [1.413136, 12.28439, 19.709691], [3.621324, 11.64718, 21.044927], [2.512092, 7.817983, 14.247149], [0.860469, 6.225425, 15.512866], [0.859366, 6.226383, 18.019891], [0.311212, 8.46032, 19.709111], [2.519084, 7.822564, 21.044148], [1.413142, 3.986705, 14.246159], [-0.242648, 2.399223, 15.514447], [-0.243278, 2.402083, 18.020437], [-0.793831, 4.635486, 19.709687], [1.413794, 3.995032, 21.045114], [0.308204, 0.169099, 14.238958], [5.829346, 11.01358, 15.514939], [5.831207, 11.011418, 18.021453], [12.458323, 0.808691, 19.710181], [0.311148, 0.170569, 21.045946], [-0.23885, 10.689195, 14.238943], [-1.899074, 9.096269, 15.510538], [-1.898909, 9.096776, 18.01778], [-2.452753, 11.327489, 19.70971], [-0.241848, 10.68999, 21.04479], [-1.347623, 6.865674, 14.240274], [-2.99861, 5.271266, 15.514287], [-3.001055, 5.270373, 18.02029], [-3.555579, 7.50283, 19.709126], [-1.346587, 6.866489, 21.044196], [-4.109366, 9.738236, 14.242337], [8.593403, 8.144634, 15.517597], [8.592179, 8.144246, 18.02222], [8.038583, 10.373132, 19.709488], [-4.107898, 9.733968, 21.043888]]}}, "notes_on_the_results": {"warnings": ["One barrier is too near zero for this method to settle the type of alignment."]}, "run_times": ["r²SCAN+rVV10 relaxation of a free sheet in VASP, on 5×5 k-points (12 atoms): 1,601 s on 16 vCPUs (AMD EPYC).", "r²SCAN and HSE06 bands of a free sheet in VASP, on 6×6 k-points (12 atoms): 385 s on 60 vCPUs (Intel Xeon).", "r²SCAN bands of a free sheet with spin–orbit coupling in VASP, on 6×6 k-points (12 atoms): 180 s on 60 vCPUs (Intel Xeon).", "r²SCAN+rVV10 relaxation of a free sheet in VASP, on 8×8 k-points (5 atoms): 721 s on 16 vCPUs (AMD EPYC).", "r²SCAN and HSE06 bands of a free sheet in VASP, on 12×12 k-points (5 atoms): 525 s on 16 vCPUs (Intel Xeon).", "r²SCAN bands of a free sheet with spin–orbit coupling in VASP, on 24×24 k-points (5 atoms): 746 s on 16 vCPUs (AMD EPYC).", "r²SCAN+rVV10 search for the stack's spacing in VASP, on 2×2 k-points (113 atoms): 5,955 s on 60 vCPUs (AMD EPYC).", "r²SCAN+rVV10 relaxation of the stack in VASP, on 2×2 k-points (113 atoms): 5,216 s on 60 vCPUs (AMD EPYC).", "r²SCAN+rVV10 energy and dipole of the stack in VASP, on 2×2 k-points (113 atoms): 1,640 s on 60 vCPUs (Intel Xeon).", "r²SCAN+rVV10 energy and dipole of the stack's lower sheet in VASP, on 2×2 k-points (48 atoms): 991 s on 60 vCPUs (Intel Xeon).", "r²SCAN+rVV10 energy and dipole of the stack's upper sheet in VASP, on 2×2 k-points (65 atoms): 1,257 s on 60 vCPUs (Intel Xeon)."]}